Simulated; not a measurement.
{"formula": "RbLuS2", "space_group": "R-3m", "property": "lattice thermal conductivity", "of": {"temperature_K": 300}, "method": {"name": "the phonons' Boltzmann equation with three-phonon, four-phonon and isotope scattering, and wave-like tunnelling between branches, on forces from r²SCAN+rVV10", "program": "The DFT code, phono3py 4.13 and FourPhonon 1.3, with our own scripts for the force constants", "known_error": "In our test of r²SCAN near 300 K on 44 crystals that are bonded in three dimensions, it lay typically 13% above single crystals' measured values and 50% above polycrystals', and one in ten was off by a factor of 2."}, "notes": ["The conductivity is a mean over directions, for the perfect lattice as it is at 0 K, whether or not that survives to this temperature.", "The force constants were fitted to the forces in 108 randomly displaced supercells, with Born charges found by perturbation theory with r²SCAN.", "The strongest bonds set the cubic forces' share, which says little of a loosely held atom.", "The carriers' medians are weighted by the heat that each mode carries, and that of the free path needn't be the product of the other two. These medians follow whichever modes still carry the heat, so more scattering can raise them.", "Branches are counted from the lowest at each wavevector.", "The phonons' mesh has 3,969 wavevectors, and a listed mode's share of the heat is that of all its equivalent wavevectors together. The modes nearest Γ also stand for the longer waves that the mesh misses, so their shares, and those of the lowest frequencies, depend on the mesh.", "Tunnelling between branches is in the conductivity, and is left out of the shares of the heat and of the medians.", "The grains' walls are taken to scatter every phonon. The values by axis within one grain have the bulk crystal's tunnelling.", "Wavevectors q are in the reciprocal axes of the conventional cell.", "The remaining notes are on the crystal's structure and ground state.", "The gap in r²SCAN+rVV10 is typically 20 to 30% too narrow, by our tests."], "structure": {"cell": {"a": 3.951, "c": 22.792}, "sites": [["Rb", "3a", 0, 0, 0], ["Lu", "3b", 0, 0, 0.5], ["S", "6c", 0, 0, 0.2302]], "relaxed_in": "r²SCAN+rVV10", "starting_structure": "a measured one from the Crystallography Open Database"}, "values": {"conductivity_W_per_m_K": 5.1, "conductivity_by_axis_W_per_m_K": {"a": 6.0, "b": 6.0, "c": 3.3}, "isotopically_pure_conductivity_W_per_m_K": 5.2, "conductivity_in_100_nm_grains_W_per_m_K": 3.7, "conductivity_by_axis_within_one_100_nm_grain_W_per_m_K": {"a": 4.4, "b": 4.4, "c": 2.1}, "frequency_below_which_heat_is_carried_in_100_nm_grains_cm-1": {"50%": 67, "90%": 121}, "percent_of_heat_by_the_lowest_three_branches_in_100_nm_grains": 69, "lattice_thermal_diffusivity_mm2_per_s": 3.4, "isochoric_heat_capacity_MJ_per_m3_K": 1.52, "heat_carriers": {"median_free_path_nm": 29, "median_speed_km_per_s": 1.9, "median_lifetime_ps": 15, "percent_of_heat_capacity_that_carries_half_the_heat": 3.8}, "frequency_below_which_heat_is_carried_cm-1": {"50%": 59, "90%": 106}, "percent_of_heat_by_frequency_cm-1": {"0 to 25": 15, "25 to 50": 22, "50 to 75": 32, "75 to 100": 18, "100 to 125": 6, "125 to 150": 1, "150 to 175": 0, "175 to 200": 0, "200 to 225": 2, "over 225": 4}, "percent_of_heat_by_branch": {"1": 29, "2": 23, "3": 23, "4": 5, "5": 11, "6": 3, "7 to 12": 6}, "modes_that_carry_the_most_heat": [{"branch": 3, "at": "q = (1/21, 0, 0)", "equivalent_wavevectors": 6, "frequency_cm-1": 21, "speed_km_per_s": 4.5, "lifetime_ps": 58, "percent_of_heat": 2.5}, {"branch": 1, "at": "q = (0, 1/21, 1/3)", "equivalent_wavevectors": 6, "frequency_cm-1": 17, "speed_km_per_s": 2.6, "lifetime_ps": 140, "percent_of_heat": 2.0}, {"branch": 2, "at": "q = (1/21, 0, 1/3)", "equivalent_wavevectors": 6, "frequency_cm-1": 17, "speed_km_per_s": 2.6, "lifetime_ps": 130, "percent_of_heat": 1.8}, {"branch": 3, "at": "q = (0, 0, 1/3)", "equivalent_wavevectors": 2, "frequency_cm-1": 21, "speed_km_per_s": 4.2, "lifetime_ps": 120, "percent_of_heat": 1.8}, {"branch": 2, "at": "q = (1/21, 0, 0)", "equivalent_wavevectors": 6, "frequency_cm-1": 12, "speed_km_per_s": 2.7, "lifetime_ps": 83, "percent_of_heat": 1.4}, {"branch": 3, "at": "q = (0, 1/21, 1/3)", "equivalent_wavevectors": 6, "frequency_cm-1": 27, "speed_km_per_s": 4.0, "lifetime_ps": 36, "percent_of_heat": 1.1}, {"branch": 3, "at": "q = (1/21, 1/21, 0)", "equivalent_wavevectors": 6, "frequency_cm-1": 35, "speed_km_per_s": 4.2, "lifetime_ps": 36, "percent_of_heat": 1.1}, {"branch": 3, "at": "q = (0, 2/21, 1/3)", "equivalent_wavevectors": 6, "frequency_cm-1": 41, "speed_km_per_s": 3.8, "lifetime_ps": 43, "percent_of_heat": 1.0}], "heat_capacity_weighted_anharmonic_linewidth_percent_of_frequency": 1.4, "cubic_forces_at_classical_thermal_displacements_percent_of_harmonic": 19, "four_phonon_percent_of_heat_carrying_phonons_scattering": 12, "tunnelling_percent_of_conductivity": 1}, "ground_state": {"method": "r²SCAN+rVV10", "program": "dft", "energy_above_hull_meV_per_atom": 0, "magnetic_order": "none"}, "notes_on_the_results": {"notes": ["The conductivity would be 19% higher without four-phonon scattering, and 6% lower in the relaxation-time approximation.", "Our own correction for the longest sound waves, which phono3py's mesh samples poorly, gives 6% of the conductivity.", "By the fitted force constants, the lowest optical mode at Γ is 75 cm⁻¹, moving the atoms mostly perpendicular to c, with 71% of its kinetic energy on Rb and 28% on Lu; and the lowest mode of the waves that double the cell, at q = (0, 0, 3/2), is 40 cm⁻¹, moving the atoms mostly perpendicular to c, with 81% of its kinetic energy on Lu and 19% on S.", "A separate calculation of its harmonic spectrum, by frozen waves, found no imaginary mode at its own wavevectors."]}, "run_times": {"this_property": ["Drawing of randomly displaced supercells: 1 s on 4 vCPUs (AMD EPYC).", "r²SCAN+rVV10 single point, 56 runs: from 9 s (28 atoms, 10 k-points) to 24 s (32 atoms, 24 k-points) on 16 vCPUs (AMD EPYC), summing to 11 min.", "r²SCAN+rVV10 single point, 56 runs: from 9 s (16 atoms, 2×2×2 k-mesh) to 25 s (24 atoms, 12 k-points) on 4 vCPUs (AMD EPYC), summing to 16 min.", "r²SCAN DFPT permittivity and Born charges with their ground state (4 atoms, 100 k-points, further k-points of its own for the field's response): 22 s on 4 vCPUs (AMD EPYC).", "phono3py and FourPhonon, phonon Boltzmann transport with three-phonon scattering and randomly sampled four-phonon processes, after a fit of force constants to given forces (4 atoms, 3,969 three-phonon q-points): 4.8 min on 16 vCPUs (AMD EPYC).", "Together these used 5.4 vCPU-hours."]}}